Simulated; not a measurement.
{"formula": "Hf2RhAg3", "space_group": "P4mm", "property": "relaxed structure and formation energy", "method": {"name": "r²SCAN", "program": "dft", "known_error": "On alloys and other crystals with few anions or none in our tests, it missed measured formation enthalpies by 0.05 eV per atom and volumes by 1.5% on average. Its competing phases and elements may have used any of our builds. Put on one zero, their energies agreed within 0.13 meV per atom in nine of ten, but about one magnetic run in fifty ended in another state."}, "notes": ["A learned potential took the relaxation's first steps, and DFT finished it. No distortion of lower symmetry was looked for, except any that an order of spins or orbitals brings, so the crystal may be unstable against one.", "The values with spin–orbit coupling rest on a further run, with no atom moved and the spins started along c. All the others leave it out.", "The hull is built from a list of measured and predicted phases of these elements, in the same method. Most of those were relaxed by a learned potential and then loosely by DFT, which in a few left the potential's cell as it was.", "In our tests the cohesive energies of 22 transition metals missed by 0.4 eV per atom on average, and a compound carries its elements' errors in proportion.", "The states at the Fermi level are averaged over about 0.1 eV.", "A label such as Hf1 counts that element's sites, in the structure's order.", "The formation energy is relative to hcp Hf, fcc Rh and fcc Ag.", "Our list of phases has no other structure of this formula, so none was compared."], "caution": "Some of these results are doubtful; see the notes after them.", "values": {"formation_energy_eV_per_atom": -0.254, "energy_above_hull_meV_per_atom": 98, "cohesive_energy_eV_per_atom": 4.72, "band_gap_eV": 0.0, "states_at_fermi_level_per_eV_per_atom": 0.38, "unenhanced_sommerfeld_coefficient_mJ_per_K2_per_mol_of_atoms": 0.91, "density_g_per_cm3": 12.19, "volume_Å3_per_atom": 17.79, "magnetic_order": "antiferromagnetic", "kind_of_order_is_decided_in_this_method": false, "net_moment_μB_per_formula_unit": 0.0, "formation_energy_with_spin_orbit_eV_per_atom": -0.257, "band_gap_with_spin_orbit_eV": 0.0, "states_at_fermi_level_with_spin_orbit_per_eV_per_atom": 0.39, "dimensions_of_bonding": 3, "is_polar": true, "nearest_neighbours_Å": {"Hf–Rh": 2.75, "Hf–Ag": 2.79, "Ag–Ag": 2.83}, "neighbours": {"Hf1": "9 Ag (4 at 2.84, 4 at 2.91 and 1 at 2.99 Å), 1 Rh at 2.98 Å and 4 Hf at 3.47 Å", "Hf2": "4 Rh at 2.75 Å, 6 Ag (1 at 2.79, 4 at 2.96 and 1 at 3.08 Å) and 4 Hf at 3.47 Å", "Rh": "5 Hf (4 at 2.75 and 1 at 2.98 Å) and 5 Ag at 2.90 Å", "Ag1": "4 Ag at 2.83 Å, 1 Rh at 2.90 Å and 5 Hf (4 at 2.96 and 1 at 2.99 Å)", "Ag2": "5 Hf (1 at 2.79 and 4 at 2.84 Å), 4 Rh at 2.90 Å and 1 Ag at 3.00 Å", "Ag3": "5 Ag (4 at 2.83 and 1 at 3.00 Å) and 5 Hf (4 at 2.91 and 1 at 3.08 Å)"}, "shortest_distances_of_other_pairs_Å": {"Rh–Rh": 3.47}, "lowest_mixture_of_other_formulas": [{"formula": "HfAg", "space_group": "P4/nmm", "share_of_atoms": 0.333, "formation_energy_eV_per_atom": -0.11, "structure_is_from": "the Materials Project"}, {"formula": "HfRh", "space_group": "Cmcm", "share_of_atoms": 0.333, "formation_energy_eV_per_atom": -0.946, "structure_is_by_analogy": true}, {"formula": "Ag", "share_of_atoms": 0.333}], "energy_above_that_mixture_meV_per_atom": 98}, "structure": {"cell": {"a": 3.469, "c": 8.867}, "sites": [["Hf", "1a", 0, 0, 0], ["Hf", "1b", 0.5, 0.5, 0.4753], ["Rh", "1a", 0, 0, 0.3357], ["Ag", "1a", 0, 0, 0.6627], ["Ag", "1b", 0.5, 0.5, 0.1607], ["Ag", "1b", 0.5, 0.5, 0.8229]], "relaxed_in": "r²SCAN", "before_relaxation": {"source": "a calculated one from the Open Quantum Materials Database", "space_group": "P4mm", "cell": {"a": 3.498, "c": 8.843}, "sites": [["Hf", "1a", 0, 0, 0], ["Hf", "1b", 0.5, 0.5, 0.4749], ["Rh", "1a", 0, 0, 0.3347], ["Ag", "1a", 0, 0, 0.6617], ["Ag", "1b", 0.5, 0.5, 0.159], ["Ag", "1b", 0.5, 0.5, 0.8241]]}}, "notes_on_the_results": {"notes": ["The magnetic order is undecided, since the lowest states are too close to rank with confidence. DFT often gives a metal weak moments that the real one lacks, so this one's may not be real."]}, "run_times": {"relaxation_and_ground_state": ["The learned potential PET-MAD, first guess at the structure, which DFT may not use (6 atoms): 12 s on 4 vCPUs (AMD EPYC).", "r²SCAN single point, 10 runs: from 14 s (6 atoms, 384 k-points, light settings) to 2.5 min (12 atoms, 192 k-points, spin-polarised, light settings) on 4 vCPUs (Intel Xeon), summing to 10 min.", "r²SCAN single point, 2 runs (12 atoms, spin-polarised): 45 s (256 k-points, light settings) and 78 s (392 k-points) on 16 vCPUs (Intel Xeon).", "r²SCAN relaxation (6 atoms, 384 k-points, spin-polarised, 5 steps): 35 s on 16 vCPUs (Intel Xeon).", "r²SCAN single point with band energies (12 atoms, 392 k-points, bands at 130 k-points, spin-polarised): 89 s on 16 vCPUs (Intel Xeon).", "r²SCAN single point with density of states (12 atoms, 98 k-points, 784-point k-mesh for the density of states, spin-polarised): 38 s on 16 vCPUs (Intel Xeon).", "r²SCAN+SOC single point with density of states (12 atoms, 98 k-points, 784-point k-mesh for the density of states): 1.9 min on 16 vCPUs (Intel Xeon).", "Together these used 2.5 vCPU-hours."]}}